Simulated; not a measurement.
{"what": "The least recoil energy that knocks SiCl off a surface, as in sputtering and in the ion step of plasma atomic layer etching", "surface": "Si₀.₅Ge₀.₅(100)-(2×1), with one H on each dimer atom, then modified (H replaced by Cl: 1 in the cell, or 0.8 per nm²)", "kick": "It's given to the group SiCl, led by its Si, along the outward normal. All its atoms get the same velocity, whereas a real collision usually hits one. Of a recoil of the Si alone, only 44% would be the motion of the group as a whole, so its threshold could be quite different.", "series": "Other records change the material, its ending, the modifier, its coverage, the kicked atoms or the angle.", "method": "Born–Oppenheimer molecular dynamics in plane-wave PAW DFT, with r²SCAN in VASP, a cutoff of 400 eV and no dipole correction. It has a shifted 2×2 mesh, Gaussian smearing of 0.08 eV, whose free energy it follows, and the PAW files Cl, Ge, H and Si.", "search": "The kicked atoms are given one common velocity, and the rest start still, at 0 K. Velocity Verlet moves them on VASP's forces, with no thermostat and a time step that keeps each move under about 0.1 Å. As bonds stretch, the electrons are solved again from spin-polarised starts, and a lower state is taken. A trial near the threshold then goes back to about where that state became the lower. The energy that it still gains is added to the outward motion of the kicked atoms and their ligands. A trial ends once the leading atom has turned back, or has come clear, with whatever it carries, by 2.5 Å more than the covalent radii's sum and at least 4 Å, or by 0.8 Å less once it's over the whole slab and pulled by under 0.2 eV/Å. One that does neither in 1.6 ps or 700 steps, or that nears the slab's next image, counts as not leaving. One that is clear counts as leaving if it has energy to spare. That is its kinetic energy along the normal, less the binding that remains and the numerical drift of the total energy, of which a hot molecule, or one with atoms that weren't kicked, is charged only its rise's share. The binding comes from the slab and the fragment calculated apart, each neutral and as it stands. Kicks are tried until one that takes it off and one that doesn't lie within 6%. That assumes that a stronger kick never does less, which can fail where the atom runs into others or can take them with it. Where that seemed likely, a weaker kick was tried too.", "limits": "This is one site and one direction, and counts only the first flight. What leaves is taken to be neutral, and the electrons stay in their lowest state that was found. Their total spin is free to change, which a real flight may be too quick for, and would then cost more. There are no vibrations, which would spread the threshold, and no spin–orbit coupling, which would lower it for a heavy open-shell atom. It isn't the ion energy at which sputtering begins, since an ion passes on only part of its energy, and that has to be turned outwards.", "check_against_measurements": "Three thresholds in r²SCAN were checked against electron-beam damage. A threshold's largest part is the energy to free an atom, which was checked by 24 elements' cohesive energies, without zero-point or spin–orbit terms. In r²SCAN those are a mean of 0.36 eV (6%) off, and the differences between elements 0.51 eV (25%), of which 94% have the right sign. The three thresholds meet the marks that were set beforehand, and those differences miss theirs, of 20%. Neither check has a surface of this sort, so it's unchecked.", "slab": "ClGe₂₈H₂₃Si₂₈, over 122 Å². The slab was cut from the bulk crystal, with 7 atomic layers and an H-capped back. The lowest 2 layers and their H are held. Of the surface before its modification: The alloy is one random arrangement, with each layer half Ge and every dimer Si–Ge, whereas Ge gathers at a real face. The modified layer is the lowest, in r²SCAN+rVV10 in our DFT code, of those that learned potentials proposed after 5,357 trial structures. A plasma leaves a layer that is less ordered, and often thicker. Its lattice is r²SCAN+rVV10's, from our DFT code. Its free atoms were relaxed in r²SCAN in VASP, to a largest force of 0.03 eV/Å.", "threshold_in_r²SCAN": {"eV": 7.84, "between_eV": [7.626, 8.045], "found": "as the middle of those two kicks, to within 2.7%", "the_Si_leaves_just_above_it_as": "SiCl", "ratio_to_the_frozen_removal_energy": 1.34}, "the_kicked_atoms": {"about": "In r²SCAN, before the kick. Bonds are judged by distance, up to 1.25 times the covalent radii's sum, but none is counted between a compound's cations, and only one for an H on a non-metal. Bader's charges scatter by about 0.1 e between like atoms, and divide a bond between the host's own atoms unreliably.", "kicked_mass_Da": 63.5, "depth_of_the_Si_under_the_highest_atom_Å": 1.94, "bonds_to_the_rest_Å": {"Si–Ge": [2.38, 2.4, 2.45]}, "bonds_within_the_group_Å": {"Si–Cl": [2.08]}, "Bader_charges_e": {"the_kicked_Si": 0.93, "the_whole_group": 0.17, "mean_of_the_atoms_that_hold_it": {"Ge": -0.12}}, "the_slab's_gap_on_these_k_points_eV": 1.69}, "frozen_removal_energy": {"about": "The energy to take the kicked atoms far away with every atom frozen, theirs and the slab's, as single points on the r²SCAN structure. The slab and the free atoms are each neutral, and each the lowest that a few starting spins led to. The other methods start from r²SCAN's electronic states, and only rVV10 has long-range dispersion. Nothing relaxes, so it's more than a desorption energy.", "eV": {"r²SCAN": 5.85, "r²SCAN+rVV10": 6.07, "PBEsol": 5.8, "RPBE": 4.94, "HSE06": 5.92}, "the_methods": "agree that it costs energy", "spread_eV": 1.13, "spread_%_of_r²SCAN's": 19.3, "moments_in_r²SCAN_μB": {"free SiCl": 1, "the slab that is left": 1.0}}, "trials_in_r²SCAN": [{"kick_eV": 7.626, "outcome": "the Si turned back", "after_fs": 253, "steps_calculated": 117, "highest_rise_of_the_group's_centre_Å": 3.67, "gained_by_changes_of_spin_state_eV": 0.05, "drift_of_the_total_energy_%_of_the_kick": 1.3}, {"kick_eV": 8.045, "outcome": "SiCl leaves", "after_fs": 208, "steps_calculated": 97, "highest_rise_of_the_group's_centre_Å": 4.49, "kinetic_energy_along_the_normal_eV": 0.34, "binding_that_remains_eV": 0.12, "spare_eV": 0.17, "gained_by_changes_of_spin_state_eV": 0.04, "drift_of_the_total_energy_%_of_the_kick": 1.0}, {"kick_eV": 8.487, "outcome": "SiCl leaves", "after_fs": 152, "steps_calculated": 72, "highest_rise_of_the_group's_centre_Å": 4.23, "kinetic_energy_along_the_normal_eV": 1.04, "binding_that_remains_eV": 0.16, "spare_eV": 0.85, "gained_by_changes_of_spin_state_eV": 0.04, "drift_of_the_total_energy_%_of_the_kick": 0.6}], "the_slowest_flight_that_left": {"about": "In r²SCAN, after the kick of 8.045 eV. The rise, the kinetic energy and the pull are along the normal, for the centre of mass of the kicked atoms with any ligands that hung on them, less any that have broken away. Their moment is that within the PAW spheres, which hold only part of it.", "columns": ["fs", "rise_Å", "kinetic_energy_eV", "the_cell's_potential_energy_eV", "pull_back_eV_per_Å", "moment_μB"], "rows": [[10.32, 0.5, 7.14, 0.87, 3.2, 0.0], [23.74, 1.07, 4.92, 2.8, 4.16, 0.0], [36.56, 1.52, 3.34, 4.22, 2.42, 0.0], [54.16, 2.03, 2.33, 5.16, 1.66, 0.1], [73.96, 2.52, 1.66, 5.51, 1.25, 0.0], [98.16, 3.01, 1.14, 5.78, 0.86, 0.0], [128.96, 3.53, 0.75, 6.34, 0.69, 0.21], [164.16, 4.0, 0.49, 6.33, 0.42, 0.23]], "hardest_pull_eV_per_Å": 4.18, "at_a_rise_of_Å": 1.0, "as_SiCl_comes_clear": {"angle_from_the_normal_deg": 48, "kinetic_energy_of_its_sideways_motion_eV": 0.41, "kinetic_energy_of_its_rotation_and_vibration_eV": 0.02, "kinetic_energy_of_the_slab_eV": 0.64, "largest_move_of_an_atom_of_the_slab_Å": 1.15}}, "tests_of_the_method": {"The frozen removal energy in r²SCAN on a Γ-centred 3×3 mesh": {"eV": 5.84, "difference_eV": 0.0, "difference_%": -0.1}}, "structure": {"about": "In Å, with atoms counted from 0.", "cell": [[11.067, 0.0, 0.0], [0.0, 11.067, 0.0], [0.0, 0.0, 25.0]], "symbols": ["Si", "Si", "Ge", "Si", "Ge", "Si", "Ge", "Ge", "Ge", "Si", "Ge", "Si", "Si", "Si", "Ge", "Ge", "H", "H", "H", "H", "H", "H", "H", "H", "H", "H", "H", "H", "H", "H", "H", "H", "Si", "Ge", "Ge", "Si", "Ge", "Si", "Si", "Ge", "Si", "Ge", "Si", "Ge", "Si", "Ge", "Ge", "Si", "Ge", "Si", "Si", "Ge", "Si", "Ge", "Ge", "Si", "Ge", "Si", "Si", "Ge", "Ge", "Ge", "Si", "Si", "Si", "Ge", "Si", "Ge", "Si", "Ge", "Si", "Ge", "H", "H", "H", "H", "H", "H", "H", "Cl"], "positions": [[8.3, 5.533, 2.959], [0.0, 8.3, 2.959], [8.3, 0.0, 2.959], [0.0, 2.767, 2.959], [2.767, 5.533, 2.959], [5.533, 8.3, 2.959], [2.767, 0.0, 2.959], [5.533, 2.767, 2.959], [9.683, 4.15, 4.343], [1.383, 6.917, 4.343], [9.683, 9.683, 4.343], [1.383, 1.383, 4.343], [4.15, 4.15, 4.343], [6.917, 6.917, 4.343], [4.15, 9.683, 4.343], [6.917, 1.383, 4.343], [7.483, 4.721, 2.046], [9.133, 6.326, 2.044], [0.831, 9.102, 2.049], [10.237, 7.505, 2.044], [7.467, 10.225, 2.018], [9.121, 0.841, 2.006], [10.257, 1.954, 2.036], [0.807, 3.582, 2.037], [3.584, 6.371, 2.0], [1.93, 4.685, 2.029], [6.342, 9.119, 2.042], [4.724, 7.488, 2.036], [1.928, 10.234, 2.017], [3.598, 0.842, 2.015], [6.372, 3.599, 2.017], [4.704, 1.916, 2.021], [0.053, 5.512, 5.704], [2.754, 8.278, 5.748], [11.068, 0.042, 5.766], [2.722, 2.808, 5.67], [5.536, 5.533, 5.727], [8.259, 8.3, 5.69], [5.549, 11.047, 5.722], [8.335, 2.739, 5.791], [1.366, 4.123, 7.134], [4.164, 6.919, 7.231], [1.4, 9.703, 7.072], [4.114, 1.388, 6.991], [6.938, 4.163, 7.072], [9.665, 6.897, 6.992], [6.908, 9.664, 7.18], [9.719, 1.397, 7.236], [2.73, 5.485, 8.621], [5.535, 8.307, 8.658], [2.77, 11.059, 8.373], [5.532, 2.777, 8.379], [8.278, 5.547, 8.374], [11.044, 8.327, 8.377], [8.338, 11.065, 8.65], [0.042, 2.759, 8.585], [4.226, 4.077, 9.969], [6.986, 6.84, 9.863], [4.081, 9.779, 9.856], [6.825, 1.442, 9.954], [9.632, 4.227, 9.867], [1.295, 6.989, 9.937], [9.777, 9.615, 9.933], [1.46, 1.286, 9.837], [6.068, 5.082, 11.138], [8.792, 7.79, 11.141], [4.988, 0.458, 11.133], [7.777, 3.324, 11.191], [10.524, 6.054, 11.138], [2.267, 8.878, 11.147], [0.509, 10.593, 11.087], [3.252, 2.182, 11.171], [5.722, 5.503, 12.526], [8.195, 2.98, 12.637], [2.668, 8.529, 12.597], [0.164, 11.012, 12.476], [2.822, 2.525, 12.613], [8.388, 8.139, 12.589], [5.343, 0.036, 12.517], [11.008, 5.498, 13.081]], "held_atoms": [0, 1, 2, 3, 4, 5, 6, 7, 8, 9, 10, 11, 12, 13, 14, 15, 16, 17, 18, 19, 20, 21, 22, 23, 24, 25, 26, 27, 28, 29, 30, 31], "kicked_atoms": [68, 79], "direction_of_the_kick": [0, 0, 1], "moves_of_over_0.2_Å_by_the_end_of_the_trial_at_8.045_eV": {"Si 44": [0.1, 0.06, 0.16], "Si 52": [0.07, 0.14, 0.26], "Ge 53": [-0.09, -0.11, 0.26], "Si 57": [0.06, 0.09, 0.33], "Si 58": [-0.07, -0.11, 0.15], "Ge 60": [0.39, 0.26, 0.12], "Ge 61": [-0.31, -0.46, 0.2], "Si 62": [-0.04, -0.08, 0.33], "Ge 65": [-0.29, 0.32, 0.67], "Ge 67": [0.26, 0.16, 0.06], "Si 68": [-0.13, 0.32, 4.41], "Ge 69": [-0.23, -0.3, 0.1], "H 72": [-0.01, -0.17, 0.15], "H 74": [-0.19, -0.19, 0.12], "H 77": [-0.78, 0.83, 0.18], "Cl 79": [-1.49, 1.58, 4.55]}}, "run_times": ["r²SCAN relaxation in VASP (80 atoms): 400 s on 32 vCPUs (Intel Xeon).", "single point in VASP (r²SCAN), 6 runs (78 to 80 atoms): 68 to 609 s each on 32 vCPUs (AMD EPYC, Intel Xeon).", "single points of a free atom or molecule in VASP, in several spin states (r²SCAN), 3 runs (2 atoms): 43 to 60 s each on 16 vCPUs (AMD EPYC, Intel Xeon).", "a leg of a r²SCAN trajectory in VASP, 6 runs (80 atoms): 3,544 to 5,278 s each on 32 vCPUs (AMD EPYC, Intel Xeon).", "single points in VASP (r²SCAN, r²SCAN+rVV10, PBEsol, RPBE), 2 runs (78 to 80 atoms): 166 to 406 s each on 32 vCPUs (AMD EPYC).", "single points of a free atom or molecule in VASP, in several spin states (r²SCAN, r²SCAN+rVV10, PBEsol, RPBE) (2 atoms): 58 s on 16 vCPUs (AMD EPYC).", "r²SCAN single point in VASP, with Bader's charges by critic2 (80 atoms): 97 s on 32 vCPUs (AMD EPYC).", "single points in VASP (r²SCAN, HSE06), 2 runs (78 to 80 atoms): 808 to 1,475 s each on 32 vCPUs (AMD EPYC, Intel Xeon).", "single points of a free atom or molecule in VASP, in several spin states (r²SCAN, HSE06) (2 atoms): 60 s on 16 vCPUs (AMD EPYC)."]}